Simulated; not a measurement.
{"formula": "YCd4O(BO3)3", "space_group": "Cm", "property": "lattice thermal conductivity", "of": {"temperature_K": 300}, "method": {"name": "harmonic phonons by finite displacements in r²SCAN", "program": "Our DFT code for the forces and phonopy 4.13 for the interpolation, with our own scripts for the force constants and sums", "known_error": "In our tests of r²SCAN, 11 of 136 crystals with a measured structure had an imaginary mode, and in 7 crystals whose lowest mode was at 20i to 73i cm⁻¹, VASP's lay within 9 cm⁻¹ of it."}, "notes": ["Wavevectors q are in the reciprocal axes of the conventional cell.", "The remaining notes are on the crystal's structure and ground state.", "The gap in r²SCAN is typically 20 to 30% too narrow, by our tests."], "values": {"conductivity_W_per_m_K": null}, "structure": {"cell": {"a": 7.924, "b": 15.726, "c": 3.491, "beta": 99.99}, "sites": [["Y", "2a", 0.0006, 0, -0.0041], ["Cd", "4b", 0.1401, 0.3882, 0.3351], ["Cd", "4b", 0.2615, 0.184, 0.6337], ["B", "2a", 0.3693, 0, 0.7062], ["B", "4b", 0.4513, 0.3039, 0.0868], ["O", "2a", 0.195, 0, 0.5832], ["O", "2a", 0.8236, 0, 0.4231], ["O", "4b", 0.0879, 0.1417, 0.0681], ["O", "4b", 0.2901, 0.324, 0.8919], ["O", "4b", 0.4556, 0.0763, 0.7671], ["O", "4b", 0.476, 0.2323, 0.3129]], "relaxed_in": "r²SCAN", "starting_structure": "a measured one from the Crystallography Open Database"}, "ground_state": {"method": "r²SCAN", "program": "our DFT code", "energy_above_hull_meV_per_atom": 5, "magnetic_order": "none"}, "notes_on_the_results": {"notes": ["No conductivity was calculated, since the Boltzmann equation needs every phonon to be real.", "There are imaginary modes at 1 of the 6 wavevectors that were calculated. The lowest calculated mode is 22i cm⁻¹ at q = (1/2, 1/2, 1/2). It has 47% of its kinetic energy on O, 38% on Cd and 13% on Y. O moves furthest. So the crystal would probably distort at 0 K, unless zero-point motion prevents it. Heat can make such a structure stable, which harmonic phonons can't show. The interpolation between the waves goes down to 42i cm⁻¹, which may be its own error."]}, "run_times": {"this_property": ["Our DFT code, r²SCAN single point, 59 runs (18 atoms, 80 k-points): 24 to 37 s each on 4 vCPUs (AMD EPYC), summing to 30 min.", "Our DFT code, r²SCAN single point, 195 runs (36 atoms, 40 k-points): 10 to 30 s each on 16 vCPUs (AMD EPYC), summing to 59 min.", "Our DFT code, r²SCAN DFPT permittivity and Born charges with their ground state (18 atoms, 81 k-points, further k-points of its own for the field's response): 41 s on 16 vCPUs (AMD EPYC).", "phonopy, phonon spectrum and thermal properties from given force constants (18 atoms): 9 s on 4 vCPUs (AMD EPYC).", "phonopy, phonon density of states from given force constants (18 atoms): 4 s on 4 vCPUs (AMD EPYC).", "Together these used 18 vCPU-hours."]}}